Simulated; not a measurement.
{"formula": "La2WO6", "space_group": "P2_12_12_1", "property": "infrared spectrum", "method": {"name": "r²SCAN, from the harmonic vibrations at Γ and the Born charges", "program": "dft", "known_error": "In our tests of r²SCAN on 200 measured infrared and Raman lines of 41 crystals, half of the frequencies were within 1.6% and nine in ten within 7%, soft ones worst, but no intensity was compared with a measurement."}, "notes": ["By symmetry, the optical modes are 54A, seen in Raman spectra alone; and 53B1 + 53B2 + 53B3, seen in both Raman and infrared spectra.", "Only a few kinds of bond are examined in naming a mode's motion, so it may also stretch others.", "The lines are at their harmonic, transverse frequencies. Stability away from Γ wasn't calculated. Intensities are areas, averaged over directions and for a mole of the formula as it's written. A relative one has the largest as 100, and is null where symmetry forbids the line. Brackets give the direction of the field that is absorbed. Only the main shares of the kinetic energy are given.", "The values leave out spin–orbit coupling.", "The remaining notes are on the crystal's structure and ground state.", "In a wide-gap oxide of Ti, V, Nb, Ta, Mo or W, the gap in r²SCAN is typically 0 to 15% below the measured edge of absorption, by our tests."], "caution": "Some of these results are doubtful; see the notes after them.", "structure": {"cell": {"a": 7.517, "b": 10.39, "c": 12.809}, "sites": [["La", "4a", 0.02, 0.2229, 0.4131], ["La", "4a", 0.0676, 0.0844, 0.9154], ["La", "4a", 0.2367, 0.0476, 0.1739], ["La", "4a", 0.2387, 0.5544, 0.3657], ["W", "4a", 0.0353, 0.3778, 0.1308], ["W", "4a", 0.051, 0.7287, 0.819], ["O", "4a", 0.0011, 0.2928, 0.8162], ["O", "4a", 0.0227, 0.5576, 0.7701], ["O", "4a", 0.0256, 0.2033, 0.081], ["O", "4a", 0.0286, 0.9433, 0.0704], ["O", "4a", 0.0496, 0.5451, 0.2069], ["O", "4a", 0.0986, 0.9474, 0.4814], ["O", "4a", 0.1514, 0.2485, 0.6107], ["O", "4a", 0.1746, 0.6571, 0.9351], ["O", "4a", 0.1747, 0.3042, 0.2485], ["O", "4a", 0.1768, 0.8821, 0.8505], ["O", "4a", 0.1788, 0.8518, 0.2943], ["O", "4a", 0.2509, 0.5897, 0.5556]], "relaxed_in": "r²SCAN", "starting_structure": "a calculated one from the Materials Project"}, "values": {"infrared_active_lines": 159, "strongest_line_cm-1": 266, "its_intensity_km_per_mol": 767, "total_intensity_km_per_mol": 10771, "highest_polar_longitudinal_frequency_cm-1": 884, "lines": [{"frequency_cm-1": 39, "symmetry": "B1 (∥ c)", "relative_intensity": 0, "raman_active": true, "kinetic_energy": "La 60%, O 30%"}, {"frequency_cm-1": 41, "symmetry": "B3 (∥ a)", "relative_intensity": 0, "raman_active": true, "kinetic_energy": "La 68%, O 23%"}, {"frequency_cm-1": 42, "symmetry": "A", "relative_intensity": null, "raman_active": true, "kinetic_energy": "La 77%, W 16%"}, {"frequency_cm-1": 51, "symmetry": "B1 (∥ c)", "relative_intensity": 0, "raman_active": true, "kinetic_energy": "La 60%, W 28%"}, {"frequency_cm-1": 52, "symmetry": "B2 (∥ b)", "relative_intensity": 5, "raman_active": true, "kinetic_energy": "La 68%, O 21%"}, {"frequency_cm-1": 52, "symmetry": "B2 (∥ b)", "relative_intensity": 9, "raman_active": true, "kinetic_energy": "La 57%, W 27%, O 17%"}, {"frequency_cm-1": 56, "symmetry": "A", "relative_intensity": null, "raman_active": true, "kinetic_energy": "La 60%, W 28%"}, {"frequency_cm-1": 63, "symmetry": "A", "relative_intensity": null, "raman_active": true, "kinetic_energy": "La 67%, W 24%"}, {"frequency_cm-1": 67, "symmetry": "B1 (∥ c)", "relative_intensity": 1, "raman_active": true, "kinetic_energy": "La 84%"}, {"frequency_cm-1": 69, "symmetry": "A", "relative_intensity": null, "raman_active": true, "kinetic_energy": "La 58%, W 31%"}, {"frequency_cm-1": 69, "symmetry": "B2 (∥ b)", "relative_intensity": 0, "raman_active": true, "kinetic_energy": "La 62%, W 27%"}, {"frequency_cm-1": 69, "symmetry": "A", "relative_intensity": null, "raman_active": true, "kinetic_energy": "La 72%, W 17%"}, {"frequency_cm-1": 71, "symmetry": "B3 (∥ a)", "relative_intensity": 0, "raman_active": true, "kinetic_energy": "La 79%"}, {"frequency_cm-1": 76, "symmetry": "B1 (∥ c)", "relative_intensity": 0, "raman_active": true, "kinetic_energy": "La 64%, W 28%"}, {"frequency_cm-1": 77, "symmetry": "B3 (∥ a)", "relative_intensity": 0, "raman_active": true, "kinetic_energy": "La 92%"}, {"frequency_cm-1": 77, "symmetry": "B2 (∥ b)", "relative_intensity": 2, "raman_active": true, "kinetic_energy": "La 77%, W 16%"}, {"frequency_cm-1": 79, "symmetry": "A", "relative_intensity": null, "raman_active": true, "kinetic_energy": "La 78%"}, {"frequency_cm-1": 81, "symmetry": "B2 (∥ b)", "relative_intensity": 0, "raman_active": true, "kinetic_energy": "La 72%, W 21%"}, {"frequency_cm-1": 84, "symmetry": "B3 (∥ a)", "relative_intensity": 3, "raman_active": true, "kinetic_energy": "La 78%, W 17%"}, {"frequency_cm-1": 87, "symmetry": "B3 (∥ a)", "relative_intensity": 1, "raman_active": true, "kinetic_energy": "La 52%, W 39%"}, {"frequency_cm-1": 93, "symmetry": "B2 (∥ b)", "relative_intensity": 7, "raman_active": true, "kinetic_energy": "La 52%, W 27%, O 21%"}, {"frequency_cm-1": 94, "symmetry": "A", "relative_intensity": null, "raman_active": true, "kinetic_energy": "La 70%, W 20%"}, {"frequency_cm-1": 94, "symmetry": "B1 (∥ c)", "relative_intensity": 0, "raman_active": true, "kinetic_energy": "La 75%, W 20%"}, {"frequency_cm-1": 97, "symmetry": "B3 (∥ a)", "relative_intensity": 0, "raman_active": true, "kinetic_energy": "La 73%, W 19%"}, {"frequency_cm-1": 99, "symmetry": "B1 (∥ c)", "relative_intensity": 0, "raman_active": true, "kinetic_energy": "La 74%, W 18%"}, {"frequency_cm-1": 100, "symmetry": "B3 (∥ a)", "relative_intensity": 3, "raman_active": true, "kinetic_energy": "La 60%, W 29%"}, {"frequency_cm-1": 102, "symmetry": "A", "relative_intensity": null, "raman_active": true, "kinetic_energy": "La 51%, W 41%"}, {"frequency_cm-1": 104, "symmetry": "B2 (∥ b)", "relative_intensity": 10, "raman_active": true, "kinetic_energy": "La 70%, O 21%"}, {"frequency_cm-1": 105, "symmetry": "B1 (∥ c)", "relative_intensity": 2, "raman_active": true, "kinetic_energy": "La 58%, W 30%"}, {"frequency_cm-1": 106, "symmetry": "A", "relative_intensity": null, "raman_active": true, "kinetic_energy": "La 56%, W 24%, O 20%"}, {"frequency_cm-1": 109, "symmetry": "B2 (∥ b)", "relative_intensity": 8, "raman_active": true, "kinetic_energy": "La 64%, W 21%, O 15%"}, {"frequency_cm-1": 112, "symmetry": "B3 (∥ a)", "relative_intensity": 2, "raman_active": true, "kinetic_energy": "W 42%, La 37%, O 21%"}, {"frequency_cm-1": 114, "symmetry": "A", "relative_intensity": null, "raman_active": true, "kinetic_energy": "La 59%, W 24%, O 17%"}, {"frequency_cm-1": 114, "symmetry": "B1 (∥ c)", "relative_intensity": 6, "raman_active": true, "kinetic_energy": "La 51%, W 33%, O 16%"}, {"frequency_cm-1": 117, "symmetry": "B3 (∥ a)", "relative_intensity": 0, "raman_active": true, "kinetic_energy": "La 50%, W 33%, O 17%"}, {"frequency_cm-1": 118, "symmetry": "B2 (∥ b)", "relative_intensity": 1, "raman_active": true, "kinetic_energy": "W 45%, La 33%, O 22%"}, {"frequency_cm-1": 121, "symmetry": "B1 (∥ c)", "relative_intensity": 0, "raman_active": true, "kinetic_energy": "La 45%, O 35%, W 20%"}, {"frequency_cm-1": 121, "symmetry": "A", "relative_intensity": null, "raman_active": true, "kinetic_energy": "La 43%, W 39%, O 19%"}, {"frequency_cm-1": 123, "symmetry": "B3 (∥ a)", "relative_intensity": 3, "raman_active": true, "kinetic_energy": "La 54%, W 25%, O 21%"}, {"frequency_cm-1": 124, "symmetry": "B2 (∥ b)", "relative_intensity": 6, "raman_active": true, "kinetic_energy": "La 43%, O 37%, W 20%"}, {"frequency_cm-1": 124, "symmetry": "B1 (∥ c)", "relative_intensity": 0, "raman_active": true, "kinetic_energy": "La 40%, W 35%, O 25%"}, {"frequency_cm-1": 125, "symmetry": "B2 (∥ b)", "relative_intensity": 1, "raman_active": true, "kinetic_energy": "La 65%, W 21%"}, {"frequency_cm-1": 127, "symmetry": "B3 (∥ a)", "relative_intensity": 0, "raman_active": true, "kinetic_energy": "W 46%, La 33%, O 21%"}, {"frequency_cm-1": 128, "symmetry": "A", "relative_intensity": null, "raman_active": true, "kinetic_energy": "La 54%, W 26%, O 20%"}, {"frequency_cm-1": 135, "symmetry": "B1 (∥ c)", "relative_intensity": 16, "raman_active": true, "kinetic_energy": "La 57%, W 28%, O 15%"}, {"frequency_cm-1": 137, "symmetry": "A", "relative_intensity": null, "raman_active": true, "kinetic_energy": "La 56%, O 22%, W 21%"}, {"frequency_cm-1": 138, "symmetry": "B3 (∥ a)", "relative_intensity": 3, "raman_active": true, "kinetic_energy": "La 60%, W 35%"}, {"frequency_cm-1": 140, "symmetry": "B1 (∥ c)", "relative_intensity": 0, "raman_active": true, "kinetic_energy": "La 61%, O 24%"}, {"frequency_cm-1": 141, "symmetry": "B2 (∥ b)", "relative_intensity": 16, "raman_active": true, "kinetic_energy": "La 38%, W 38%, O 24%"}, {"frequency_cm-1": 142, "symmetry": "B1 (∥ c)", "relative_intensity": 1, "raman_active": true, "kinetic_energy": "La 52%, W 27%, O 21%"}, {"frequency_cm-1": 147, "symmetry": "A", "relative_intensity": null, "raman_active": true, "kinetic_energy": "La 47%, O 35%, W 18%"}, {"frequency_cm-1": 148, "symmetry": "B2 (∥ b)", "relative_intensity": 26, "raman_active": true, "kinetic_energy": "La 47%, O 35%, W 18%"}, {"frequency_cm-1": 149, "symmetry": "B1 (∥ c)", "relative_intensity": 0, "raman_active": true, "kinetic_energy": "O 46%, La 32%, W 22%"}, {"frequency_cm-1": 149, "symmetry": "A", "relative_intensity": null, "raman_active": true, "kinetic_energy": "La 43%, O 42%, W 15%"}, {"frequency_cm-1": 151, "symmetry": "B3 (∥ a)", "relative_intensity": 37, "raman_active": true, "kinetic_energy": "La 67%, O 24%"}, {"frequency_cm-1": 152, "symmetry": "A", "relative_intensity": null, "raman_active": true, "kinetic_energy": "La 60%, O 21%, W 19%"}, {"frequency_cm-1": 158, "symmetry": "B2 (∥ b)", "relative_intensity": 0, "raman_active": true, "kinetic_energy": "La 63%, O 22%, W 15%"}, {"frequency_cm-1": 159, "symmetry": "B3 (∥ a)", "relative_intensity": 1, "raman_active": true, "kinetic_energy": "La 58%, W 23%, O 19%"}, {"frequency_cm-1": 159, "symmetry": "B2 (∥ b)", "relative_intensity": 0, "raman_active": true, "kinetic_energy": "O 37%, La 32%, W 31%"}, {"frequency_cm-1": 160, "symmetry": "B1 (∥ c)", "relative_intensity": 21, "raman_active": true, "kinetic_energy": "La 55%, O 27%, W 18%"}, {"frequency_cm-1": 162, "symmetry": "B3 (∥ a)", "relative_intensity": 27, "raman_active": true, "kinetic_energy": "O 43%, La 36%, W 21%"}, {"frequency_cm-1": 164, "symmetry": "B1 (∥ c)", "relative_intensity": 2, "raman_active": true, "kinetic_energy": "La 56%, W 24%, O 20%"}, {"frequency_cm-1": 167, "symmetry": "A", "relative_intensity": null, "raman_active": true, "kinetic_energy": "O 46%, La 34%, W 20%"}, {"frequency_cm-1": 167, "symmetry": "B2 (∥ b)", "relative_intensity": 0, "raman_active": true, "kinetic_energy": "La 45%, O 30%, W 25%"}, {"frequency_cm-1": 168, "symmetry": "B3 (∥ a)", "relative_intensity": 1, "raman_active": true, "kinetic_energy": "La 49%, O 40%"}, {"frequency_cm-1": 168, "symmetry": "B1 (∥ c)", "relative_intensity": 1, "raman_active": true, "kinetic_energy": "La 52%, W 26%, O 23%"}, {"frequency_cm-1": 171, "symmetry": "A", "relative_intensity": null, "raman_active": true, "kinetic_energy": "O 48%, La 30%, W 23%"}, {"frequency_cm-1": 173, "symmetry": "B2 (∥ b)", "relative_intensity": 2, "raman_active": true, "kinetic_energy": "La 54%, O 32%"}, {"frequency_cm-1": 178, "symmetry": "A", "relative_intensity": null, "raman_active": true, "kinetic_energy": "O 76%, La 19%"}, {"frequency_cm-1": 179, "symmetry": "B3 (∥ a)", "relative_intensity": 5, "raman_active": true, "kinetic_energy": "O 59%, La 25%, W 16%"}, {"frequency_cm-1": 183, "symmetry": "B2 (∥ b)", "relative_intensity": 0, "raman_active": true, "kinetic_energy": "O 65%, La 26%"}, {"frequency_cm-1": 192, "symmetry": "B1 (∥ c)", "relative_intensity": 4, "raman_active": true, "kinetic_energy": "O 66%, La 32%"}, {"frequency_cm-1": 193, "symmetry": "B3 (∥ a)", "relative_intensity": 2, "raman_active": true, "kinetic_energy": "O 60%, La 33%"}, {"frequency_cm-1": 195, "symmetry": "B1 (∥ c)", "relative_intensity": 4, "raman_active": true, "kinetic_energy": "O 68%, La 24%"}, {"frequency_cm-1": 196, "symmetry": "B2 (∥ b)", "relative_intensity": 0, "raman_active": true, "kinetic_energy": "La 65%, O 31%"}, {"frequency_cm-1": 198, "symmetry": "B3 (∥ a)", "relative_intensity": 0, "raman_active": true, "kinetic_energy": "O 81%"}, {"frequency_cm-1": 201, "symmetry": "B2 (∥ b)", "relative_intensity": 8, "raman_active": true, "kinetic_energy": "O 63%, La 35%"}, {"frequency_cm-1": 202, "symmetry": "B3 (∥ a)", "relative_intensity": 1, "raman_active": true, "kinetic_energy": "La 63%, O 36%"}, {"frequency_cm-1": 207, "symmetry": "A", "relative_intensity": null, "raman_active": true, "kinetic_energy": "O 79%, La 17%"}, {"frequency_cm-1": 209, "symmetry": "B1 (∥ c)", "relative_intensity": 1, "raman_active": true, "kinetic_energy": "O 68%, La 27%", "motion": "stretches La–O"}, {"frequency_cm-1": 214, "symmetry": "A", "relative_intensity": null, "raman_active": true, "kinetic_energy": "O 55%, La 41%"}, {"frequency_cm-1": 215, "symmetry": "B2 (∥ b)", "relative_intensity": 2, "raman_active": true, "kinetic_energy": "O 90%"}, {"frequency_cm-1": 219, "symmetry": "B3 (∥ a)", "relative_intensity": 4, "raman_active": true, "kinetic_energy": "O 88%", "motion": "stretches La–O"}, {"frequency_cm-1": 219, "symmetry": "B1 (∥ c)", "relative_intensity": 25, "raman_active": true, "kinetic_energy": "O 81%", "motion": "stretches La–O"}, {"frequency_cm-1": 221, "symmetry": "A", "relative_intensity": null, "raman_active": true, "kinetic_energy": "O 62%, La 33%"}, {"frequency_cm-1": 244, "symmetry": "B1 (∥ c)", "relative_intensity": 4, "raman_active": true, "kinetic_energy": "O 83%", "motion": "stretches La–O"}, {"frequency_cm-1": 244, "symmetry": "B2 (∥ b)", "relative_intensity": 30, "raman_active": true, "kinetic_energy": "O 72%, W 15%"}, {"frequency_cm-1": 247, "symmetry": "A", "relative_intensity": null, "raman_active": true, "kinetic_energy": "O 91%", "motion": "stretches La–O"}, {"frequency_cm-1": 247, "symmetry": "A", "relative_intensity": null, "raman_active": true, "kinetic_energy": "O 60%, La 22%, W 18%"}, {"frequency_cm-1": 249, "symmetry": "B3 (∥ a)", "relative_intensity": 4, "raman_active": true, "kinetic_energy": "O 72%, W 18%"}, {"frequency_cm-1": 253, "symmetry": "B2 (∥ b)", "relative_intensity": 12, "raman_active": true, "kinetic_energy": "O 91%", "motion": "turns WO₅ groups"}, {"frequency_cm-1": 254, "symmetry": "B3 (∥ a)", "relative_intensity": 41, "raman_active": true, "kinetic_energy": "O 87%", "motion": "stretches La–O"}, {"frequency_cm-1": 256, "symmetry": "B3 (∥ a)", "relative_intensity": 14, "raman_active": true, "kinetic_energy": "O 92%", "motion": "stretches La–O"}, {"frequency_cm-1": 260, "symmetry": "A", "relative_intensity": null, "raman_active": true, "kinetic_energy": "O 89%", "motion": "stretches La–O"}, {"frequency_cm-1": 262, "symmetry": "B1 (∥ c)", "relative_intensity": 9, "raman_active": true, "kinetic_energy": "O 65%, W 18%, La 17%"}, {"frequency_cm-1": 262, "symmetry": "B2 (∥ b)", "relative_intensity": 0, "raman_active": true, "kinetic_energy": "O 87%", "motion": "stretches La–O"}, {"frequency_cm-1": 266, "symmetry": "B1 (∥ c)", "relative_intensity": 100, "raman_active": true, "kinetic_energy": "O 75%, W 19%"}, {"frequency_cm-1": 274, "symmetry": "B2 (∥ b)", "relative_intensity": 77, "raman_active": true, "kinetic_energy": "O 70%, W 25%"}, {"frequency_cm-1": 277, "symmetry": "A", "relative_intensity": null, "raman_active": true, "kinetic_energy": "O 78%", "motion": "stretches La–O"}, {"frequency_cm-1": 278, "symmetry": "B1 (∥ c)", "relative_intensity": 11, "raman_active": true, "kinetic_energy": "O 96%", "motion": "stretches La–O"}, {"frequency_cm-1": 281, "symmetry": "B3 (∥ a)", "relative_intensity": 88, "raman_active": true, "kinetic_energy": "O 77%, W 15%", "motion": "stretches La–O"}, {"frequency_cm-1": 281, "symmetry": "B2 (∥ b)", "relative_intensity": 0, "raman_active": true, "kinetic_energy": "O 86%", "motion": "stretches La–O"}, {"frequency_cm-1": 282, "symmetry": "A", "relative_intensity": null, "raman_active": true, "kinetic_energy": "O 81%", "motion": "stretches La–O"}, {"frequency_cm-1": 288, "symmetry": "B1 (∥ c)", "relative_intensity": 3, "raman_active": true, "kinetic_energy": "O 85%", "motion": "stretches La–O"}, {"frequency_cm-1": 289, "symmetry": "B3 (∥ a)", "relative_intensity": 4, "raman_active": true, "kinetic_energy": "O 89%", "motion": "stretches La–O"}, {"frequency_cm-1": 290, "symmetry": "A", "relative_intensity": null, "raman_active": true, "kinetic_energy": "O 94%", "motion": "stretches La–O"}, {"frequency_cm-1": 294, "symmetry": "B2 (∥ b)", "relative_intensity": 5, "raman_active": true, "kinetic_energy": "O 86%", "motion": "stretches La–O"}, {"frequency_cm-1": 294, "symmetry": "B3 (∥ a)", "relative_intensity": 4, "raman_active": true, "kinetic_energy": "O 92%", "motion": "stretches La–O"}, {"frequency_cm-1": 296, "symmetry": "B1 (∥ c)", "relative_intensity": 15, "raman_active": true, "kinetic_energy": "O 96%", "motion": "bends WO₆ groups"}, {"frequency_cm-1": 298, "symmetry": "B2 (∥ b)", "relative_intensity": 11, "raman_active": true, "kinetic_energy": "O 92%", "motion": "stretches La–O"}, {"frequency_cm-1": 299, "symmetry": "A", "relative_intensity": null, "raman_active": true, "kinetic_energy": "O 91%", "motion": "bends WO₆ groups"}, {"frequency_cm-1": 300, "symmetry": "B2 (∥ b)", "relative_intensity": 13, "raman_active": true, "kinetic_energy": "O 94%", "motion": "stretches La–O"}, {"frequency_cm-1": 307, "symmetry": "B3 (∥ a)", "relative_intensity": 22, "raman_active": true, "kinetic_energy": "O 91%", "motion": "bends WO₆ groups"}, {"frequency_cm-1": 309, "symmetry": "A", "relative_intensity": null, "raman_active": true, "kinetic_energy": "O 91%", "motion": "bends WO₅ groups"}, {"frequency_cm-1": 310, "symmetry": "B1 (∥ c)", "relative_intensity": 16, "raman_active": true, "kinetic_energy": "O 77%"}, {"frequency_cm-1": 314, "symmetry": "B1 (∥ c)", "relative_intensity": 3, "raman_active": true, "kinetic_energy": "O 93%", "motion": "stretches La–O"}, {"frequency_cm-1": 326, "symmetry": "A", "relative_intensity": null, "raman_active": true, "kinetic_energy": "O 84%", "motion": "stretches La–O"}, {"frequency_cm-1": 328, "symmetry": "B3 (∥ a)", "relative_intensity": 10, "raman_active": true, "kinetic_energy": "O 89%", "motion": "stretches La–O"}, {"frequency_cm-1": 330, "symmetry": "B1 (∥ c)", "relative_intensity": 39, "raman_active": true, "kinetic_energy": "O 85%", "motion": "stretches La–O"}, {"frequency_cm-1": 331, "symmetry": "B2 (∥ b)", "relative_intensity": 3, "raman_active": true, "kinetic_energy": "O 85%", "motion": "stretches La–O"}, {"frequency_cm-1": 335, "symmetry": "B2 (∥ b)", "relative_intensity": 35, "raman_active": true, "kinetic_energy": "O 91%", "motion": "stretches La–O"}, {"frequency_cm-1": 335, "symmetry": "B1 (∥ c)", "relative_intensity": 0, "raman_active": true, "kinetic_energy": "O 95%", "motion": "stretches La–O"}, {"frequency_cm-1": 341, "symmetry": "A", "relative_intensity": null, "raman_active": true, "kinetic_energy": "O 90%", "motion": "stretches La–O"}, {"frequency_cm-1": 341, "symmetry": "B3 (∥ a)", "relative_intensity": 19, "raman_active": true, "kinetic_energy": "O 87%"}, {"frequency_cm-1": 342, "symmetry": "A", "relative_intensity": null, "raman_active": true, "kinetic_energy": "O 90%", "motion": "stretches La–O"}, {"frequency_cm-1": 343, "symmetry": "B3 (∥ a)", "relative_intensity": 0, "raman_active": true, "kinetic_energy": "O 93%", "motion": "stretches La–O"}, {"frequency_cm-1": 350, "symmetry": "B3 (∥ a)", "relative_intensity": 5, "raman_active": true, "kinetic_energy": "O 92%", "motion": "stretches La–O"}, {"frequency_cm-1": 351, "symmetry": "B1 (∥ c)", "relative_intensity": 0, "raman_active": true, "kinetic_energy": "O 93%", "motion": "stretches La–O"}, {"frequency_cm-1": 356, "symmetry": "B2 (∥ b)", "relative_intensity": 3, "raman_active": true, "kinetic_energy": "O 92%", "motion": "stretches La–O"}, {"frequency_cm-1": 363, "symmetry": "A", "relative_intensity": null, "raman_active": true, "kinetic_energy": "O 91%", "motion": "stretches La–O"}, {"frequency_cm-1": 367, "symmetry": "B2 (∥ b)", "relative_intensity": 32, "raman_active": true, "kinetic_energy": "O 97%", "motion": "stretches La–O"}, {"frequency_cm-1": 372, "symmetry": "A", "relative_intensity": null, "raman_active": true, "kinetic_energy": "O 96%", "motion": "stretches La–O"}, {"frequency_cm-1": 376, "symmetry": "B1 (∥ c)", "relative_intensity": 6, "raman_active": true, "kinetic_energy": "O 94%", "motion": "stretches La–O"}, {"frequency_cm-1": 379, "symmetry": "B3 (∥ a)", "relative_intensity": 0, "raman_active": true, "kinetic_energy": "O 92%", "motion": "stretches La–O"}, {"frequency_cm-1": 379, "symmetry": "B1 (∥ c)", "relative_intensity": 38, "raman_active": true, "kinetic_energy": "O 91%", "motion": "stretches La–O"}, {"frequency_cm-1": 385, "symmetry": "A", "relative_intensity": null, "raman_active": true, "kinetic_energy": "O 91%", "motion": "stretches La–O"}, {"frequency_cm-1": 388, "symmetry": "B2 (∥ b)", "relative_intensity": 0, "raman_active": true, "kinetic_energy": "O 93%", "motion": "bends WO₅ groups"}, {"frequency_cm-1": 393, "symmetry": "B3 (∥ a)", "relative_intensity": 5, "raman_active": true, "kinetic_energy": "O 95%", "motion": "stretches La–O"}, {"frequency_cm-1": 395, "symmetry": "B3 (∥ a)", "relative_intensity": 4, "raman_active": true, "kinetic_energy": "O 95%", "motion": "bends WO₆ groups"}, {"frequency_cm-1": 398, "symmetry": "B1 (∥ c)", "relative_intensity": 1, "raman_active": true, "kinetic_energy": "O 97%", "motion": "stretches La–O"}, {"frequency_cm-1": 401, "symmetry": "B2 (∥ b)", "relative_intensity": 3, "raman_active": true, "kinetic_energy": "O 95%", "motion": "stretches La–O"}, {"frequency_cm-1": 403, "symmetry": "A", "relative_intensity": null, "raman_active": true, "kinetic_energy": "O 97%", "motion": "stretches La–O"}, {"frequency_cm-1": 404, "symmetry": "B1 (∥ c)", "relative_intensity": 6, "raman_active": true, "kinetic_energy": "O 97%", "motion": "bends WO₅ groups"}, {"frequency_cm-1": 405, "symmetry": "B3 (∥ a)", "relative_intensity": 3, "raman_active": true, "kinetic_energy": "O 96%", "motion": "stretches La–O"}, {"frequency_cm-1": 405, "symmetry": "A", "relative_intensity": null, "raman_active": true, "kinetic_energy": "O 98%", "motion": "stretches La–O"}, {"frequency_cm-1": 406, "symmetry": "B2 (∥ b)", "relative_intensity": 7, "raman_active": true, "kinetic_energy": "O 89%", "motion": "stretches La–O"}, {"frequency_cm-1": 411, "symmetry": "B2 (∥ b)", "relative_intensity": 4, "raman_active": true, "kinetic_energy": "O 94%", "motion": "stretches La–O"}, {"frequency_cm-1": 412, "symmetry": "B1 (∥ c)", "relative_intensity": 0, "raman_active": true, "kinetic_energy": "O 95%", "motion": "stretches La–O"}, {"frequency_cm-1": 414, "symmetry": "B3 (∥ a)", "relative_intensity": 0, "raman_active": true, "kinetic_energy": "O 98%", "motion": "stretches La–O"}, {"frequency_cm-1": 417, "symmetry": "A", "relative_intensity": null, "raman_active": true, "kinetic_energy": "O 92%", "motion": "bends WO₆ groups"}, {"frequency_cm-1": 422, "symmetry": "B1 (∥ c)", "relative_intensity": 0, "raman_active": true, "kinetic_energy": "O 96%", "motion": "bends WO₆ groups"}, {"frequency_cm-1": 425, "symmetry": "B2 (∥ b)", "relative_intensity": 7, "raman_active": true, "kinetic_energy": "O 98%", "motion": "bends WO₆ groups"}, {"frequency_cm-1": 426, "symmetry": "B3 (∥ a)", "relative_intensity": 1, "raman_active": true, "kinetic_energy": "O 99%", "motion": "stretches La–O"}, {"frequency_cm-1": 437, "symmetry": "A", "relative_intensity": null, "raman_active": true, "kinetic_energy": "O 99%", "motion": "stretches La–O"}, {"frequency_cm-1": 447, "symmetry": "B2 (∥ b)", "relative_intensity": 3, "raman_active": true, "kinetic_energy": "O 97%", "motion": "stretches La–O"}, {"frequency_cm-1": 452, "symmetry": "B1 (∥ c)", "relative_intensity": 0, "raman_active": true, "kinetic_energy": "O 97%", "motion": "bends WO₆ groups"}, {"frequency_cm-1": 457, "symmetry": "B1 (∥ c)", "relative_intensity": 0, "raman_active": true, "kinetic_energy": "O 99%", "motion": "stretches La–O"}, {"frequency_cm-1": 462, "symmetry": "B3 (∥ a)", "relative_intensity": 6, "raman_active": true, "kinetic_energy": "O 97%", "motion": "stretches La–O"}, {"frequency_cm-1": 464, "symmetry": "A", "relative_intensity": null, "raman_active": true, "kinetic_energy": "O 98%", "motion": "stretches La–O"}, {"frequency_cm-1": 473, "symmetry": "B3 (∥ a)", "relative_intensity": 1, "raman_active": true, "kinetic_energy": "O 99%", "motion": "stretches La–O"}, {"frequency_cm-1": 477, "symmetry": "B2 (∥ b)", "relative_intensity": 3, "raman_active": true, "kinetic_energy": "O 98%", "motion": "stretches La–O"}, {"frequency_cm-1": 478, "symmetry": "B3 (∥ a)", "relative_intensity": 2, "raman_active": true, "kinetic_energy": "O 97%", "motion": "stretches La–O"}, {"frequency_cm-1": 479, "symmetry": "B1 (∥ c)", "relative_intensity": 0, "raman_active": true, "kinetic_energy": "O 99%", "motion": "stretches La–O"}, {"frequency_cm-1": 479, "symmetry": "A", "relative_intensity": null, "raman_active": true, "kinetic_energy": "O 98%", "motion": "stretches La–O"}, {"frequency_cm-1": 486, "symmetry": "B2 (∥ b)", "relative_intensity": 5, "raman_active": true, "kinetic_energy": "O 99%", "motion": "stretches La–O"}, {"frequency_cm-1": 492, "symmetry": "B3 (∥ a)", "relative_intensity": 0, "raman_active": true, "kinetic_energy": "O 98%", "motion": "stretches La–O"}, {"frequency_cm-1": 495, "symmetry": "B2 (∥ b)", "relative_intensity": 0, "raman_active": true, "kinetic_energy": "O 99%", "motion": "stretches La–O"}, {"frequency_cm-1": 498, "symmetry": "B1 (∥ c)", "relative_intensity": 8, "raman_active": true, "kinetic_energy": "O 99%", "motion": "stretches La–O"}, {"frequency_cm-1": 501, "symmetry": "A", "relative_intensity": null, "raman_active": true, "kinetic_energy": "O 99%"}, {"frequency_cm-1": 510, "symmetry": "B2 (∥ b)", "relative_intensity": 15, "raman_active": true, "kinetic_energy": "O 98%", "motion": "stretches La–O"}, {"frequency_cm-1": 516, "symmetry": "B1 (∥ c)", "relative_intensity": 20, "raman_active": true, "kinetic_energy": "O 98%", "motion": "stretches W–O antisymmetrically"}, {"frequency_cm-1": 519, "symmetry": "A", "relative_intensity": null, "raman_active": true, "kinetic_energy": "O 99%", "motion": "bends WO₅ groups"}, {"frequency_cm-1": 542, "symmetry": "B3 (∥ a)", "relative_intensity": 34, "raman_active": true, "kinetic_energy": "O 97%", "motion": "stretches W–O antisymmetrically"}, {"frequency_cm-1": 546, "symmetry": "B3 (∥ a)", "relative_intensity": 18, "raman_active": true, "kinetic_energy": "O 98%", "motion": "stretches W–O antisymmetrically"}, {"frequency_cm-1": 550, "symmetry": "A", "relative_intensity": null, "raman_active": true, "kinetic_energy": "O 96%", "motion": "stretches W–O antisymmetrically"}, {"frequency_cm-1": 557, "symmetry": "A", "relative_intensity": null, "raman_active": true, "kinetic_energy": "O 97%", "motion": "stretches W–O antisymmetrically"}, {"frequency_cm-1": 558, "symmetry": "B2 (∥ b)", "relative_intensity": 2, "raman_active": true, "kinetic_energy": "O 96%", "motion": "stretches W–O antisymmetrically"}, {"frequency_cm-1": 559, "symmetry": "B3 (∥ a)", "relative_intensity": 0, "raman_active": true, "kinetic_energy": "O 95%", "motion": "stretches W–O antisymmetrically"}, {"frequency_cm-1": 562, "symmetry": "B1 (∥ c)", "relative_intensity": 19, "raman_active": true, "kinetic_energy": "O 98%", "motion": "stretches W–O antisymmetrically"}, {"frequency_cm-1": 581, "symmetry": "B1 (∥ c)", "relative_intensity": 25, "raman_active": true, "kinetic_energy": "O 96%", "motion": "stretches W–O antisymmetrically"}, {"frequency_cm-1": 585, "symmetry": "B2 (∥ b)", "relative_intensity": 9, "raman_active": true, "kinetic_energy": "O 97%", "motion": "stretches W–O antisymmetrically"}, {"frequency_cm-1": 594, "symmetry": "B1 (∥ c)", "relative_intensity": 16, "raman_active": true, "kinetic_energy": "O 94%", "motion": "stretches W–O antisymmetrically"}, {"frequency_cm-1": 594, "symmetry": "B3 (∥ a)", "relative_intensity": 10, "raman_active": true, "kinetic_energy": "O 96%", "motion": "stretches W–O antisymmetrically"}, {"frequency_cm-1": 594, "symmetry": "B2 (∥ b)", "relative_intensity": 38, "raman_active": true, "kinetic_energy": "O 95%", "motion": "stretches W–O antisymmetrically"}, {"frequency_cm-1": 595, "symmetry": "A", "relative_intensity": null, "raman_active": true, "kinetic_energy": "O 96%", "motion": "stretches W–O antisymmetrically"}, {"frequency_cm-1": 603, "symmetry": "B2 (∥ b)", "relative_intensity": 50, "raman_active": true, "kinetic_energy": "O 95%", "motion": "stretches W–O antisymmetrically"}, {"frequency_cm-1": 603, "symmetry": "A", "relative_intensity": null, "raman_active": true, "kinetic_energy": "O 96%", "motion": "stretches W–O antisymmetrically"}, {"frequency_cm-1": 612, "symmetry": "A", "relative_intensity": null, "raman_active": true, "kinetic_energy": "O 96%", "motion": "stretches W–O antisymmetrically"}, {"frequency_cm-1": 612, "symmetry": "B1 (∥ c)", "relative_intensity": 8, "raman_active": true, "kinetic_energy": "O 98%", "motion": "stretches W–O antisymmetrically"}, {"frequency_cm-1": 619, "symmetry": "A", "relative_intensity": null, "raman_active": true, "kinetic_energy": "O 95%", "motion": "stretches W–O antisymmetrically"}, {"frequency_cm-1": 619, "symmetry": "B3 (∥ a)", "relative_intensity": 23, "raman_active": true, "kinetic_energy": "O 97%", "motion": "stretches W–O antisymmetrically"}, {"frequency_cm-1": 621, "symmetry": "B1 (∥ c)", "relative_intensity": 10, "raman_active": true, "kinetic_energy": "O 94%", "motion": "stretches W–O antisymmetrically"}, {"frequency_cm-1": 621, "symmetry": "B2 (∥ b)", "relative_intensity": 1, "raman_active": true, "kinetic_energy": "O 99%", "motion": "stretches W–O antisymmetrically"}, {"frequency_cm-1": 632, "symmetry": "B3 (∥ a)", "relative_intensity": 0, "raman_active": true, "kinetic_energy": "O 98%", "motion": "stretches W–O antisymmetrically"}, {"frequency_cm-1": 637, "symmetry": "A", "relative_intensity": null, "raman_active": true, "kinetic_energy": "O 97%", "motion": "stretches W–O antisymmetrically"}, {"frequency_cm-1": 639, "symmetry": "B1 (∥ c)", "relative_intensity": 4, "raman_active": true, "kinetic_energy": "O 96%", "motion": "stretches W–O antisymmetrically"}, {"frequency_cm-1": 650, "symmetry": "B2 (∥ b)", "relative_intensity": 0, "raman_active": true, "kinetic_energy": "O 93%", "motion": "stretches W–O antisymmetrically"}, {"frequency_cm-1": 668, "symmetry": "B3 (∥ a)", "relative_intensity": 0, "raman_active": true, "kinetic_energy": "O 92%", "motion": "stretches W–O antisymmetrically"}, {"frequency_cm-1": 678, "symmetry": "B2 (∥ b)", "relative_intensity": 2, "raman_active": true, "kinetic_energy": "O 97%", "motion": "stretches W–O antisymmetrically"}, {"frequency_cm-1": 681, "symmetry": "B3 (∥ a)", "relative_intensity": 24, "raman_active": true, "kinetic_energy": "O 91%", "motion": "stretches W–O antisymmetrically"}, {"frequency_cm-1": 723, "symmetry": "B1 (∥ c)", "relative_intensity": 0, "raman_active": true, "kinetic_energy": "O 93%", "motion": "stretches W–O antisymmetrically"}, {"frequency_cm-1": 758, "symmetry": "B1 (∥ c)", "relative_intensity": 6, "raman_active": true, "kinetic_energy": "O 94%", "motion": "stretches W–O"}, {"frequency_cm-1": 759, "symmetry": "A", "relative_intensity": null, "raman_active": true, "kinetic_energy": "O 94%", "motion": "stretches W–O"}, {"frequency_cm-1": 760, "symmetry": "B2 (∥ b)", "relative_intensity": 0, "raman_active": true, "kinetic_energy": "O 95%", "motion": "stretches W–O"}, {"frequency_cm-1": 760, "symmetry": "B3 (∥ a)", "relative_intensity": 8, "raman_active": true, "kinetic_energy": "O 94%", "motion": "stretches W–O"}, {"frequency_cm-1": 802, "symmetry": "B1 (∥ c)", "relative_intensity": 0, "raman_active": true, "kinetic_energy": "O 99%", "motion": "stretches W–O symmetrically"}, {"frequency_cm-1": 803, "symmetry": "B2 (∥ b)", "relative_intensity": 0, "raman_active": true, "kinetic_energy": "O 99%", "motion": "stretches W–O symmetrically"}, {"frequency_cm-1": 804, "symmetry": "A", "relative_intensity": null, "raman_active": true, "kinetic_energy": "O 100%", "motion": "stretches W–O symmetrically"}, {"frequency_cm-1": 806, "symmetry": "B3 (∥ a)", "relative_intensity": 1, "raman_active": true, "kinetic_energy": "O 99%", "motion": "stretches W–O symmetrically"}, {"frequency_cm-1": 869, "symmetry": "B1 (∥ c)", "relative_intensity": 4, "raman_active": true, "kinetic_energy": "O 97%", "motion": "stretches W–O"}, {"frequency_cm-1": 869, "symmetry": "B2 (∥ b)", "relative_intensity": 0, "raman_active": true, "kinetic_energy": "O 96%", "motion": "stretches W–O"}, {"frequency_cm-1": 871, "symmetry": "A", "relative_intensity": null, "raman_active": true, "kinetic_energy": "O 97%", "motion": "stretches W–O"}, {"frequency_cm-1": 872, "symmetry": "B3 (∥ a)", "relative_intensity": 15, "raman_active": true, "kinetic_energy": "O 97%", "motion": "stretches W–O"}]}, "ground_state": {"method": "r²SCAN", "program": "dft", "energy_above_hull_meV_per_atom": 7, "magnetic_order": "none"}, "notes_on_the_results": {"notes": ["The second strongest line, at 281 cm⁻¹, is 88% as strong as the strongest, so a small error could make them change places.", "The Born charges, as means over directions and each element's atoms, are 4.41 for La, 7.04 for W and −2.64 for O. A line's dipole needn't follow from the mean Born charges, since their principal values run from 3.40 to 5.31 for La, from 5.67 to 8.27 for W and from −5.24 to −0.99 for O.", "The remaining notes are on the crystal's structure and ground state.", "The crystal lies 7 meV per atom above another structure of this formula, one from the Materials Project in space group P2_12_12_1 too but with its atoms arranged differently."]}, "run_times": {"this_property": ["r²SCAN DFPT Γ-point phonons, permittivity and Born charges with their ground state (72 atoms, 12 k-points, further k-points of its own for the field's response): 10 min on 16 vCPUs (AMD EPYC)."]}}